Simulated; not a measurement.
{"formula": "Hg3Te2Cl2", "space_group": "I2_13", "property": "relaxed structure and formation energy", "method": {"name": "r²SCAN+rVV10", "program": "dft", "known_error": "On compounds with a large volume per atom in our tests, it missed measured formation enthalpies by 0.06 eV per atom and volumes by 1.7% on average. Its competing phases and elements may have used any of our builds. Put on one zero, their energies agreed within 0.13 meV per atom in nine of ten, but about one magnetic run in fifty ended in another state."}, "notes": ["A learned potential took the relaxation's first steps, and DFT finished it. No distortion of lower symmetry was looked for, except any that an order of spins or orbitals brings, so the crystal may be unstable against one.", "The values with spin–orbit coupling rest on a further run, with no atom moved. All the others leave it out.", "The hull is built from a list of measured and predicted phases of these elements, in the same method. Most of those were relaxed by a learned potential and then loosely by DFT, which in a few left the potential's cell as it was.", "The gap in r²SCAN+rVV10 is typically 20 to 30% too narrow, by our tests."], "values": {"formation_energy_eV_per_atom": -0.55, "energy_above_hull_meV_per_atom": 0, "cohesive_energy_eV_per_atom": 1.96, "band_gap_eV": 2.09, "gap_is_direct": false, "least_direct_gap_eV": 2.21, "density_g_per_cm3": 7.63, "volume_Å3_per_atom": 28.83, "magnetic_order": "none", "formation_energy_with_spin_orbit_eV_per_atom": -0.546, "band_gap_with_spin_orbit_eV": 2.05, "least_direct_gap_with_spin_orbit_eV": 2.11, "dimensions_of_bonding": 3, "is_polar": false, "nearest_neighbours_Å": {"Hg–Te": 2.7, "Hg–Cl": 2.99}, "neighbours": {"Hg": "2 Te at 2.70 Å (169° apart) and 4 Cl (2 at 2.99 and 2 at 3.38 Å)", "Te": "3 Hg at 2.70 Å", "Cl": "6 Hg (3 at 2.99 and 3 at 3.38 Å)"}, "shortest_distances_of_other_pairs_Å": {"Hg–Hg": 3.77}, "lowest_mixture_of_other_formulas": [{"formula": "Hg3TeCl4", "space_group": "Pbca", "share_of_atoms": 0.571, "formation_energy_eV_per_atom": -0.739, "structure_is_from": "the Materials Project"}, {"formula": "HgTe", "space_group": "F-43m", "share_of_atoms": 0.429, "formation_energy_eV_per_atom": -0.161, "structure_is_from": "the Materials Project"}], "energy_above_that_mixture_meV_per_atom": -58}, "measured": ["Measured at an unlisted temperature: a = 9.330 Å (Naturwissenschaften 49, 464, 1962; COD 1538506). The relaxed volume is 0.6% smaller. In the measured cell, the relaxed fractional coordinates put every atom within 0.10 Å of its measured place.", "The measured band gap is 2.63 eV, an indirect gap, at an unstated temperature, by optical absorption, on a crystal, taken here to be of the form with space group I2_13 (quoted by Bokotey et al., Ukrainian Journal of Physics, 2016).", "The measured least direct gap is 2.82 eV, at an unstated temperature, by optical absorption, on a crystal (quoted by Bokotey et al., Ukrainian Journal of Physics, 2016).", "The measured pressure of the first change of structure is 15.5 GPa, to a polar rhombohedral R3 structure, at room temperature, by x-ray diffraction, on a single crystal (Cai et al., Nature Communications, 2021).", "A measured gap includes the effects of vibrations and of spin–orbit coupling, which usually narrow it, and an optical one is lower again by the exciton's binding. Where the gap is indirect, a value that isn't said to be direct or indirect may be the lowest direct gap.", "Measured: band gap 3.0 eV.", "Measured: band gap 2.6 eV.", "Measured: density 7.12 g/cm³ (powder).", "Measured: smallest direct gap 2.82 eV (295 K, absorption edge).", "Measured: volume 29.01 Å³/atom (diffraction)."], "structure": {"cell": {"a": 9.312}, "sites": [["Hg", "12b", 0.3129, 0, 0.25], ["Te", "8a", 0.2861, 0.2861, 0.2861], ["Cl", "8a", 0.0272, 0.0272, 0.0272]], "relaxed_in": "r²SCAN+rVV10", "before_relaxation": {"source": "a measured one from the Crystallography Open Database", "space_group": "I2_13", "cell": {"a": 9.33}, "sites": [["Hg", "12b", 0.312, 0, 0.25], ["Te", "8a", 0.28, 0.28, 0.28], ["Cl", "8a", 0.025, 0.025, 0.025]]}}, "notes_on_the_results": {"notes": ["Through its 2 Te and 4 Cl, Hg shares faces with 4 Hg, edges with 2 Hg, and corners with 8 Hg (Hg–Cl–Hg 113 to 140°).", "The formation energy is relative to solid Hg, trigonal Te and Cl₂ molecules.", "An estimate puts this formula's other structure higher. It rests on a stored DFT result in the DFT code's r²SCAN, shifted by a fit to the scale of the DFT code's r²SCAN+rVV10. Only the shift depends on a structure that a learned potential relaxed. The nearest is in space group C2/c, and is estimated to lie about 10 meV per atom higher.", "The relaxed crystal is itself among the listed phases, one from the Materials Project, and the Materials Project or the COD lists a sample in its space group.", "No moments survive from a start with parallel spins.", "The band gap is indirect, from N to Γ. The least direct gap lies at a point near k = (0.23, 0, 0). Here k is in the reciprocal axes of the conventional cell."]}, "run_times": {"relaxation_and_ground_state": ["r²SCAN+rVV10 single point, 2 runs (14 atoms, 3×3×3 k-mesh): 17 s (spin-polarised) and 18 s on 4 vCPUs (Intel Xeon).", "r²SCAN+rVV10 relaxation, 2 runs (14 atoms): 16 s (5×5×5 k-mesh, 2 steps) and 19 s (3×3×3 k-mesh, 7 steps) on 4 vCPUs.", "r²SCAN+rVV10 single point with band energies, 4 runs (14 atoms, 3×3×3 k-mesh): from 27 s (bands at 25 k-points) to 45 s (bands at 38 k-points) on 4 vCPUs (Intel Xeon), summing to 2.4 min.", "r²SCAN+rVV10+SOC single point with band energies (14 atoms, 3×3×3 k-mesh, bands at 10 k-points): 74 s on 4 vCPUs (Intel Xeon 6975P-C).", "Together these used 19 vCPU-minutes."]}}